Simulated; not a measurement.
{"formula": "Np2BrCl5", "space_group": "Pm", "property": "magnetic ground state among collinear orders", "method": {"name": "r²SCAN+rVV10", "program": "dft", "known_error": "On compounds of Ce, Yb and the actinides in our tests, it told rightly whether a magnet has a net moment or is an antiferromagnet in 29 of 41, and gave moments to 30 of 43 that have no magnetic order."}, "notes": ["The moments are spins alone, and a site's is that within a sphere whose radius is about 0.4 of its atom's shortest bond.", "A label such as Np1 counts that element's sites, in the structure's order.", "The values with spin–orbit coupling rest on a further run, with no atom moved and the spins started along c. All the others leave it out. A small change in an actinide's spin doesn't show that the coupling matters little.", "A partly filled 5f shell has several states in r²SCAN, and a calculation can end in one that is up to 0.1 eV per atom above the lowest, with another gap and another ranking of the magnetic orders.", "The moments on neptunium are the spins alone, without the orbital moment, which opposes the spin and is usually as large or larger. The real moments on neptunium, and their order, may be quite different, or they may vanish.", "The fillings of the 5f orbitals in these states weren't compared, so some of the difference between them may not be a coupling of the spins.", "r²SCAN puts the filled 5f levels of neptunium too high and the empty ones too low, so the real gap may be much wider than r²SCAN's, as it was by 1.5 to 2 eV in our tests of three dioxides.", "With spin–orbit coupling a gap in r²SCAN+rVV10 is usually too narrow, so it needn't be nearer the real one than the gap without."], "caution": "Some of these results are doubtful; see the notes after them.", "structure": {"cell": {"a": 7.347, "b": 4.29, "c": 7.495, "beta": 118.56}, "sites": [["Np", "1a", 0, 0, 0], ["Np", "1b", 0.336, 0.5, 0.6676], ["Br", "1a", 0.3926, 0, 0.4114], ["Cl", "1a", 0.0577, 0, 0.6343], ["Cl", "1a", 0.5805, 0, 0.9433], ["Cl", "1b", 0.2759, 0.5, 0.0196], ["Cl", "1b", 0.7626, 0.5, 0.7331], ["Cl", "1b", 0.9741, 0.5, 0.2512]], "relaxed_in": "r²SCAN+rVV10", "starting_structure": "a calculated one from the Open Quantum Materials Database"}, "values": {"magnetic_order": "antiferromagnetic", "kind_of_order_is_decided_in_this_method": true, "net_moment_μB_per_formula_unit": 0.0, "site_moments_μB": {"Np1": [3.75, -3.75], "Np2": [3.75, -3.75]}, "with_spin_orbit": {"sizes_of_spin_moments_μB": {"Np": 3.62}}, "without_it_on_the_same_k_points": {"sizes_of_spin_moments_μB": {"Np": 3.75}}, "list_of_orders": [{"order": "the ground state's order (spins opposed in all of the Np1–Np1 pairs at 4.32 Å, half of the Np1–Np2 pairs at 4.76 Å, half at 4.88 Å, none of the Np1–Np1 pairs at 7.30 Å and none at 7.45 Å)", "energy_meV_per_magnetic_atom": -193}, {"order": "spins opposed in all of the Np1–Np1 pairs at 4.32 Å, half of the Np1–Np2 pairs at 4.76 Å, half at 4.88 Å, all of the Np1–Np1 pairs at 7.30 Å and none at 7.45 Å", "energy_meV_per_magnetic_atom": -193}, {"order": "spins opposed in all of the Np1–Np1 pairs at 4.32 Å, half of the Np1–Np2 pairs at 4.76 Å, half at 4.88 Å, all of the Np1–Np1 pairs at 7.30 Å and all at 7.45 Å", "energy_meV_per_magnetic_atom": -191}, {"order": "parallel spins", "energy_meV_per_magnetic_atom": 0}]}, "ground_state": {"method": "r²SCAN+rVV10", "program": "dft", "energy_above_hull_meV_per_atom": 2}, "notes_on_the_results": {"notes": ["By their coarse meshes of k-points, the list's energies can be several meV off.", "Spins are opposed in all of the Np1–Np1 pairs at 4.29 Å and in all of the Np2–Np2 pairs at 4.29 Å. The spins form alternating (012) layers, 2.6 Å apart.", "This is the lowest state found from 12 collinear starts. The list's distances and energies, per Np, are from rougher runs with fewer k-points, on the structure relaxed from parallel spins. With the two compared states relaxed and with the full k-points, this state lies 198 meV per Np below parallel spins. The list leaves out further states, from −139 up.", "In its magnetic order, a distortion shifts atoms by up to 0.04 Å, which is averaged out in the structure that is given. Before that averaging, Np2 has 7 Cl at 2.87 to 2.98 Å; Np1 has 8 Cl at 2.87 to 2.97 Å."]}}